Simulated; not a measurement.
{"formula": "LaRh2GeSb", "space_group": "P4/nmm", "property": "band gap", "method": {"name": "HSE06, without phonons or spin–orbit coupling", "program": "dft", "known_error": "In our tests HSE06 closed several narrow gaps, of up to 0.3 eV, and an optical one of 0.75 eV. A zero can also be false where the real crystal has a lower symmetry."}, "values": {"band_gap_eV": 0.0, "band_gap_with_spin_orbit_eV": null}, "structure": {"origin_choice": 2, "cell": {"a": 4.388, "c": 10.473}, "sites": [["La", "2c", 0.25, 0.25, 0.2691], ["Rh", "2a", 0.75, 0.25, 0], ["Rh", "2c", 0.25, 0.25, 0.6126], ["Ge", "2b", 0.75, 0.25, 0.5], ["Sb", "2c", 0.25, 0.25, 0.8605]], "relaxed_in": "r²SCAN", "starting_structure": "a calculated one from the Open Quantum Materials Database"}, "ground_state": {"method": "r²SCAN", "program": "dft", "energy_above_hull_meV_per_atom": 19, "band_gap_eV": 0.0, "band_gap_with_spin_orbit_eV": 0.0, "magnetic_order": "none"}, "notes_on_the_results": {"notes": ["HSE06 with spin–orbit coupling wasn't run, since so plain a metal would have no gap with it either."]}, "run_times": {"this_property": ["HSE06 single point with band energies (10 atoms, 72 k-points, bands at 5 k-points): 30 s on 16 vCPUs (AMD EPYC)."]}}